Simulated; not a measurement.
{"formula": "LaCoRh2Ga4", "space_group": "R-3m", "property": "magnetic moments under pressure", "method": {"name": "r²SCAN, from cells of slightly less and more volume with the shape and atoms relaxed, at 0 K", "program": "dft", "known_error": "In our tests of r²SCAN on three strongly magnetic metals, the net moment's fall with pressure was within 12% of the measured one in two of them, but three times too small in YFe₂, and in 29 crystals whose d ln m/d ln V was 1 or more, another meta-GGA found no magnetic order in half, and typically differed by a factor of two in the rest."}, "notes": ["The remaining notes are on the crystal's structure and ground state.", "r²SCAN puts the magnetic metals Cr, Fe and Co too low in energy beside many of their compounds, so one that has been made can seem unstable, most of all where that element is among its competing phases.", "r²SCAN can give a metal moments that are too large, or that the real one lacks, and can choose the wrong order."], "caution": "The crystal's structure or ground state is in some doubt; see the notes after the results.", "values": {"log_moment_slope_with_log_volume": 3.72, "hydrostatic_bulk_modulus_GPa": 111}, "structure": {"cell": {"a": 4.185, "c": 26.745}, "sites": [["La", "3a", 0, 0, 0], ["Co", "3b", 0, 0, 0.5], ["Rh", "6c", 0, 0, 0.2294], ["Ga", "6c", 0, 0, 0.1342], ["Ga", "6c", 0, 0, 0.4075]], "relaxed_in": "r²SCAN", "starting_structure": "a calculated one from the Alexandria database"}, "ground_state": {"method": "r²SCAN", "program": "dft", "energy_above_hull_meV_per_atom": 75, "magnetic_order": "antiferromagnetic"}, "notes_on_the_results": {"notes": ["With 2% less and more volume (steps of 0.02 in ln V), and the shape and atoms relaxed, in the same magnetic order, the pressure changes by +2.32 and −2.12 GPa, which is a bulk modulus of 111 GPa. Each 1% of volume changes a by 0.25% and c by 0.50%.", "The integral of the spin density's size, which is 0.19 μB per atom, changes by −8.00% when squeezed and by +6.89% when stretched, so d ln m/d ln V is 3.72.", "The remaining notes are on the crystal's structure and ground state.", "A non-collinear magnetic order, of which none was calculated, is likely to be lower."]}, "run_times": {"this_property": ["r²SCAN relaxation in a fixed cell, 7 runs (32 atoms, 189 k-points, spin-polarised): from 2.4 min (2 steps) to 3.4 min (3 steps) on 16 vCPUs, summing to 20 min."]}}